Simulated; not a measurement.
{"formula": "La3Y2Au3", "space_group": "Immm", "property": "orbital make-up of the electronic states", "method": {"name": "r²SCAN, with Löwdin's projections of the states", "program": "our DFT code", "known_error": "In our tests on 61 crystals, our DFT code and VASP agreed within 0.05 eV on a centre and 1 point on a share nine times in ten, but another choice of orbitals often changes a share by 10 to 60% of itself, and typically moves a centre by 0.1 eV, or by 0.3 for an early metal's d and 0.7 for a metal's p."}, "notes": ["Our DFT code projects the states on free atoms' orbitals, made orthogonal by Löwdin's method, and our own script averages over energy, so counts and shares are approximate.", "A shell's centre is the mean energy of the middle 80% of its filled states, over all its element's atoms, and its marks are the means around their 10% and 90% points. Its count includes its share of the bonds, so a formally empty shell has one too.", "Energies are from the Fermi level, and states are counted down to −12 eV, or −17 for La 5d and Y 4d. A shell may have gaps between its marks, so its centre is a mean and needn't be a level. Weight in a distant band can pull a mark far out, and the centre too.", "Densities of states are of both spins, and are converged to about 5%, except beside narrow peaks and in dips. Those at the Fermi level are averaged over about 0.1 eV, so beside a steep edge they take in its tail.", "The rest of the states lies in shells that aren't named, such as most elements' outer s, or in no orbital, as between the atoms. Most metals' empty p shells aren't projected on, so their neighbours' counts and shares take in part of that weight.", "The d shells of La and Y are wide enough to take in part of the neighbours' states, so their weight in the filled states and at the Fermi level can be too high.", "The f shell of La is empty in the free atom, so its count is mixed in from other states, and its weight in the filled states and at the Fermi level depends much on the projection.", "These states are calculated without spin–orbit coupling, which would split Au 5d."], "structure": {"cell": {"a": 3.76, "b": 5.402, "c": 22.314}, "sites": [["La", "2a", 0, 0, 0], ["La", "4j", 0.5, 0, 0.3834], ["Y", "4i", 0, 0, 0.2278], ["Au", "2c", 0.5, 0.5, 0], ["Au", "4j", 0.5, 0, 0.1252]], "relaxed_in": "r²SCAN", "starting_structure": "a calculated one from the Alexandria database"}, "values": {"filled_shells": {"La 5d": {"electrons_per_atom": 2.2, "centre_eV": -2.07, "lower_mark_eV": -5.2, "upper_mark_eV": -0.2}, "La 4f": {"electrons_per_atom": 0.2, "centre_eV": -1.84, "lower_mark_eV": -5.0, "upper_mark_eV": -0.1}, "Y 4d": {"electrons_per_atom": 2.1, "centre_eV": -1.14, "lower_mark_eV": -4.3, "upper_mark_eV": -0.2}, "Au 5d": {"electrons_per_atom": 9.5, "centre_eV": -4.9, "lower_mark_eV": -5.3, "upper_mark_eV": -4.3}}, "states_at_the_fermi_level_per_eV_per_atom": 0.85, "mean_states_per_eV_per_atom_in_ranges_from_the_fermi_level": {"−1.5 to 0 eV": 0.8, "−0.3 to 0 eV": 0.85, "0 to 0.3 eV": 0.96, "0 to 1.5 eV": 1.36}, "shares_at_the_fermi_level_percent": {"La 5d": 46, "Y 4d": 29, "La 4f": 5, "Au 5d": 4, "the rest": 16}, "states_at_the_fermi_level_per_eV_per_atom_of_its_element": {"La 5d": 1.04, "La 4f": 0.12, "Y 4d": 1.0, "Au 5d": 0.089}}, "ground_state": {"method": "r²SCAN", "program": "our DFT code", "energy_above_hull_meV_per_atom": 92, "magnetic_order": "none"}, "notes_on_the_results": {"notes": ["Within 1.5 eV of the Fermi level the density of states, per eV and atom and averaged over about 0.1 eV, is highest (3.18) at the upper end of that range. Within 1.5 eV of the Fermi level it is lowest (0.37) at the lower end of that range."]}, "run_times": {"this_property": ["Our DFT code, r²SCAN single point with density of states (8 atoms, 10×10×10 k-mesh, 18×18×18 k-mesh for the density of states): 70 s on 16 vCPUs (AMD EPYC)."]}}